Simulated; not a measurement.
{"formula": "BaRu4B4", "space_group": "P4_2/n", "property": "optical response and colour of a metal", "method": {"name": "r²SCAN", "program": "dft", "known_error": "In our tests on 21 metals, its reflectance near 633 nm missed the measured one by 4 percentage points in the median, but by 19 to 28 in copper, TiN and AuAl₂, and in an earlier test by 38 in VN."}, "notes": ["The spectrum is that of independent particles, without local fields or spin–orbit coupling. The free electrons' damping isn't calculated, but taken as 0.1 eV. The transitions between bands are smeared by 0.1 eV, and their lifetimes, which would smooth peaks and dips, are left out.", "A reflectance is a flat surface's at normal incidence, and the colour is that of its mirror reflection in daylight. They and ε are means over polarisations. The film is free-standing and has that mean ε, and the sunlight is AM1.5G. The sphere is far smaller than the wavelength, and a value for a range is a mean over photon energy.", "The lowest plasmon is taken as the first energy at which ε₁ rises through zero with an ε₂ under 2, or under 5 if that zero is sharp. The strongest peak of energy loss can lie far higher. Over 8 eV ε₁ often grazes zero, so the plasmon can be many eV wide, and another zero could have counted. Its energy hasn't been tested against measurement."], "structure": {"origin_choice": 2, "cell": {"a": 7.696, "c": 3.973}, "sites": [["Ba", "2a", 0.25, 0.25, 0.25], ["Ru", "8g", 0.1058, 0.644, 0.1424], ["B", "8g", 0.0387, 0.9169, 0.1428]], "relaxed_in": "r²SCAN", "starting_structure": "a calculated one from the Alexandria database"}, "values": {"unscreened_plasma_energy_of_free_electrons_eV": 2.27, "least_unscreened_plasma_energy_over_polarisations_eV": 2.12, "polarisation_of_plasmon_and_onset": "along c", "lowest_plasmon_eV": 19.41, "interband_onset_eV": null, "reflectance_percent": {"450 nm": 51, "550 nm": 50, "633 nm": 52, "650 nm": 52}, "permittivity_at_633_nm": {"ε1": 6.3, "ε2": 22}, "interband_ε2": {"0.5 eV": 44, "0.75 eV": 31, "1 eV": 27, "1.25 eV": 26, "1.5 eV": 23, "2 eV": 21, "3 eV": 17, "5 eV": 9.5}, "colour_CIELAB": {"L*": 76, "a*": 2, "b*": 0, "C*": 2}, "sunlight_absorbed_by_an_opaque_piece_percent": 47, "daylight_through_a_10_nm_film_percent": 22, "width_of_hyperbolic_range_eV": 0.0, "absorption_of_a_small_sphere_in_water_um2_per_um3": {"400 to 700 nm": 12, "700 to 1350 nm": 4.7}, "mean_interband_ε2_from_800_to_2500_nm": 29}, "ground_state": {"method": "r²SCAN", "program": "dft", "energy_above_hull_meV_per_atom": 74, "magnetic_order": "none"}, "notes_on_the_results": {"notes": ["The free electrons' plasma energy is 2.27 eV (2.1 across c and 2.6 along c). The plasmon is given for light polarised along c, where the crystal conducts best. That polarisation's ε₁ first rises through zero at 0.81 eV, but with an ε₂ of 32 that is too damped to count as a plasmon. The lowest zero that is sharp, or has little loss, is the plasmon at 19.41 eV.", "For light polarised along c, the ε₂ of the transitions between bands is already over 1 at 0.3 eV, the lowest energy that is looked at, so no onset is given. A clear window, in which it stays under 1 just above the plasmon, is looked for only where the plasmon lies under 5 eV.", "At 633 nm, depending on the polarisation, it reflects 50% across c and 54% along c, a contrast of 3 points by the unrounded values.", "The absorption of a small sphere of it in water has no strong, clear peak between 0.5 and 5 eV, but rises to 55 μm² per μm³ by 5 eV. The sphere's plasmon needs ε₁ near −3.5 and a small ε₂.", "From 6.60 eV to 7.36 eV, ε₁ is negative for one polarisation and positive for another, and that is the widest of several such stretches. But to count as hyperbolic it has to be larger in size than ε₂ in both, and no such range is 0.05 eV wide. Within that stretch it comes nearest at 6.84 eV, where ε is 0.46 + 5.1i across c and −0.71 + 4.8i along c."]}, "run_times": {"this_property": ["r²SCAN single point with independent-particle optics (18 atoms, 252 k-points, 63-point k-mesh for the optics, 212 bands, k·p interpolation between the k-points): 22 s on 16 vCPUs (AMD EPYC)."]}}